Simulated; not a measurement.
{"fragment": "CHCHC", "formula": "C3H2", "face": "TiSi(210)", "about": "Part of a network of reactions for the thermal atomic layer deposition of TiSi on itself. The slab was cut from the crystal at rev-vdW-DF2's lattice (a = 6.520, b = 3.632, c = 4.994 Å), and is 8.2 Å thick, with its lowest 56% of atoms held and Si outermost. In rev-vdW-DF2 it had the lowest surface energy of 38 endings of 9 low-index faces that aren't polar, each in its smallest cell, at chemical potentials midway between those of the film's equilibria with its two neighbouring solids. In rev-vdW-DF2's tests of this slab with Cl, CO and an adatom, a finer k-mesh than the energies' moved an energy of adsorption by up to 0.005 eV (0.3%), a wider cell (where the site was the same) by 0.006 eV (0.4%), and more held layers by 0.03 eV (1.6%), where the percentages are of those energies' mean size.", "method": "Plane-wave PAW DFT. rev-vdW-DF2 made the structures and vibrations, from starts that learned potentials proposed, and r²SCAN+rVV10, optB88-vdW and RPBE are single points on those structures. optB88-vdW is close kin to rev-vdW-DF2, so their agreement shows little, and RPBE has no dispersion, so it binds large fragments too weakly. A star marks what is adsorbed. Each fragment is alone in its cell on a clean face, where a film that grows is crowded and rough. Energies are electronic, with no zero-point energy unless they say so. The slab is Ti32Si32, with its lowest 36 atoms held, in a cell of 0.97 nm² by 25 Å, with a dipole correction. Its k-mesh is 2×2 shifted for structures and 3×3 shifted for energies, which are extrapolated from a Gaussian smearing of 0.2 eV. Each energy had a search for lower electronic states. rev-vdW-DF2's also tested for a magnet, and the other methods have spin only where it found one. Free molecules and solids were relaxed in rev-vdW-DF2 too, in cells and meshes of their own, and each method has one cutoff for them and the slab. Atoms count as bonded within 1.22 times the sum of their covalent radii plus 0.1 Å, and hollows of different stacking aren't told apart. Wavenumbers are with the slab held still, so by the reduced mass the stretch of a bond to one of its atoms is too low, by up to about half where that atom is much the lighter.", "search": "The learned potential PET-MAD relaxed 112 starts, which were made by docking it at random sites. It then tried 64 changes to the lowest. Another learned potential relaxed 144 more starts. DFT relaxed 4 of the proposed structures.", "known_errors": ["Against 9 binding energies of H, O and small molecules on Ru, Rh and Ir, derived from measurements, the mean absolute error was 0.33 eV (29% of the mean size) in rev-vdW-DF2, 0.49 (43%) in r²SCAN+rVV10, 0.33 (29%) in optB88-vdW and 0.29 (25%) in RPBE. In rev-vdW-DF2, all of them were too strong. RPBE's error is mostly that of NH₃ and two alkanes, which it binds too weakly or not at all. In rev-vdW-DF2, 7 differences between them of over 0.2 eV (0.61 on average) were 25% off, and 100% had the right sign. So rev-vdW-DF2 missed our pass mark (0.2 eV and 25%, with differences under 50% off and 85% right in sign). Trends between faces are barely tested. No measured case had a halogen, a precursor or a large ligand, or was on Mo or a compound.", "A random 75 early fragments were searched again, about three times as hard and from another seed. In rev-vdW-DF2 that found a state over 0.1 eV lower (3% of a mean formation energy) in 6 of them, by at most 0.8 eV. The larger ones among them had had about 50 to 65 starts on PET-MAD, where later ones have 112."], "first_starts_that_became_something_else_on_PET-MAD": {"cyclo[CCHCH]*": 4}, "formation_energy_eV": {"reaction": "3 CH4(g) → CHCHC* + 5 H2(g)", "rev-vdW-DF2": 3.32, "r²SCAN+rVV10": 3.81, "optB88-vdW": 3.36, "RPBE": 4.47, "range": "1.15 eV, 31% of their mean size (0.49 eV without RPBE)", "signs": "agree"}, "in_rev-vdW-DF2": {"bonded": "C to 1 Si and 2 Ti (×2); C to 1 Ti", "bonds_to_the_slab_Å": {"C1–Ti(s)": [2.0, 2.22], "C1–Si(s)": [2.04], "C2–Ti(s)": [2.3], "C4–Si(s)": [1.92], "C4–Ti(s)": [2.32, 2.33]}, "own_bonds_Å": {"C1–C2": 1.41, "C2–H3": 1.1, "C2–C4": 1.43, "C4–H5": 1.11}, "bader_charge_e": -2.16, "bader_charges_e": {"C1": -1.11, "C2": -0.1, "H3": 0.05, "C4": -1.01, "H5": 0.01}, "work_function_eV": {"clean": 4.59, "with_it": 4.38}, "d_band_centre_of_the_bonded_atoms_when_clean_eV": 1.03, "largest_move_of_a_slab_atom_Å": 0.25, "wavenumbers_cm-1": "219 274 352 384 450 469 653 740 841 1044 1186 1201 1337 2848 2997", "poses_and_their_eV_above_it_on_the_structures_mesh": [["C to 1 Si and 2 Ti (×2); C to 1 Ti", 0.0], ["C to 1 Si and 2 Ti (×2); C to 1 Ti", 0.02], ["C to 1 Si and 2 Ti; C to 1 Ti; C to 1 Si and 1 Ti", 0.16], ["C to 1 Si and 2 Ti; C to 1 Ti; C to 2 Ti", 0.41]], "structure_Å": "C1 0.00 0.00 0.72; C2 -1.20 -0.13 1.45; H3 -1.23 -0.82 2.30; C4 -2.41 0.50 1.03; H5 -3.29 0.31 1.69; Si(s) 0.07 1.49 -0.68; Ti(s) -1.51 -0.66 -0.77; Ti(s) 1.66 -0.44 -0.31; Ti(s) -4.24 0.64 -0.39; Si(s) -2.17 2.15 0.07"}, "run_times": ["a search for a fragment's poses with the learned potential PET-MAD (69 atoms): 421 s on 16 vCPUs (Intel Xeon).", "relaxations with a learned potential, and not DFT (69 atoms): 17 s on one shared H100.", "rev-vdW-DF2 relaxation of a slab, 5 runs (64 to 69 atoms): 43 to 113 s each on 16 vCPUs (AMD EPYC, Intel Xeon).", "rev-vdW-DF2 single point on a slab, with a search for lower electronic states, 3 runs (64 to 69 atoms): 60 to 237 s each on 16 vCPUs (AMD EPYC, Intel Xeon).", "r²SCAN+rVV10 single point on a slab, with a search for lower electronic states, 2 runs (64 to 69 atoms): 200 to 346 s each on 16 vCPUs (Intel Xeon).", "optB88-vdW single point on a slab, with a search for lower electronic states, 2 runs (64 to 69 atoms): 36 to 72 s each on 16 vCPUs (AMD EPYC, Intel Xeon).", "RPBE single point on a slab, with a search for lower electronic states, 2 runs (64 to 69 atoms): 26 to 32 s each on 16 vCPUs (AMD EPYC, Intel Xeon).", "rev-vdW-DF2 force constants of an adsorbate by finite differences in the DFT code (69 atoms): 465 s on 16 vCPUs (Intel Xeon)."]}